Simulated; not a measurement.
{"material": "amorphous Y₀.₉Hf₀.₁O₁.₅₅ on GaN", "family": "amorphous insulators on GaN and silicon carbide", "design": {"channel": "GaN", "host": "Y", "guest": "Hf", "share": 0.1, "nitrogen": 0}, "what": "one cell of amorphous Y₀.₉Hf₀.₁O₁.₅₅", "formula": "Hf4Y36O62", "method": "Quenched from the melt with the learned potential PET-MAD, which also gave the vibrations, and relaxed with its cell in r²SCAN (our DFT code). The gap with vibrations is from one snapshot, so its difference from the gap at rest is noisy. A gap is at Γ. It passes over one filled level for every 20 anions, and up to as many empty ones that are spread over fewer than ten atoms. The optical permittivity is from r²SCAN in VASP.", "check_against_measurements": {"summary": "Barriers for holes were compared with 18 photoemission values from three groups, mostly of simple oxides on GaN. A change of insulator within one group's values was 0.63 eV off, against 1.03 eV for predicting no change, but among the metal oxides alone it was hardly better than predicting no change. Barriers for electrons failed the same check (1.6 eV off, no better than no change), and oxynitrides, the interface's own dipole and the other properties are unchecked.", "properties": {"barrier for holes": {"bar": "missed, with an error in a change of 0.63 eV, where 0.5 was allowed and predicting no change gives 1.03", "least_change_taken_as_resolved": "0.65 eV"}}, "failed": {"barrier for electrons": "an error in a change of 1.63 eV, against a bar of 0.50 and 1.60 for predicting no change"}}, "known_limit": "Against 12 measured cases on GaN and SiC, ten of this method's conduction edges were within about 0.8 eV, as often high as low. MgO's was about 3 eV too low, and that of an oxide of Al and Ti 1.5 eV too high. So a change in the barrier for electrons between insulators was no better than predicting none.", "caveats": ["By our own rule, a cell is partly crystallised if its cations' strongest Bragg peak is over half a perfect crystal's. Glassy ones have 0.15 to 0.4 of it, and some lie between.", "The hybrid's gaps of these glasses can miss those of real films by about 2 eV either way. Silica's is 9.9 eV against a measured 8.9 (Afanas'ev and Stesmans, 2000), and MgO's barriers on GaN are 2.3 eV for holes and 0.1 for electrons, against a measured 1.2 and 2.8 (Supardan and colleagues, 2019)."], "quench_ps": 13.8, "partly_crystallised": false, "density_g_cm3": 5.397, "optical_permittivity_zz": 3.869, "gap_ev": {"r2scan": 3.942, "hse06": 4.931, "dielectric_dependent_pbe0": 5.741, "dielectric_dependent_pbe0_with_vibrations": 5.717}, "cations": {"Hf": {"anions_around": 6.0, "median_bond_angstrom": 2.08}, "Y": {"anions_around": 6.083, "median_bond_angstrom": 2.288}}, "largest_force_left_ev_angstrom": 0.02, "structure_from_learned_potential": {"lattice_angstrom": [[11.482, 0.0, 0.0], [0.0, 11.482, 0.0], [0.0, 0.0, 11.482]], "sites_fractional": [["Y", 0.1555, 0.4632, 0.8993], ["O", 0.5312, 0.6934, 0.7087], ["Y", 0.8397, 0.4708, 0.0071], ["O", 0.8313, 0.323, 0.3264], ["Y", 0.5345, 0.8875, 0.0683], ["O", 0.4762, 0.7648, 0.2265], ["O", 0.9559, 0.3636, 0.6333], ["O", 0.3456, 0.8851, 0.0215], ["O", 0.5195, 0.7152, 0.9831], ["Y", 0.9112, 0.5386, 0.7247], ["Hf", 0.9896, 0.7219, 0.9583], ["Y", 0.1626, 0.7274, 0.6944], ["O", 0.9977, 0.5696, 0.073], ["O", 0.6039, 0.9482, 0.6524], ["Y", 0.8502, 0.2573, 0.765], ["O", 0.8646, 0.0698, 0.4263], ["O", 0.8093, 0.0567, 0.7014], ["Y", 0.3556, 0.7489, 0.3718], ["Y", 0.8601, 0.9648, 0.0016], ["O", 0.5193, 0.7839, 0.4684], ["O", 0.9594, 0.8643, 0.8632], ["O", 0.6231, 0.2456, 0.0651], ["Y", 0.4343, 0.8711, 0.6327], ["Y", 0.3992, 0.5535, 0.6662], ["Y", 0.5652, 0.3617, 0.9215], ["O", 0.0366, 0.6215, 0.5837], ["Y", 0.0823, 0.1783, 0.9947], ["Y", 0.195, 0.9411, 0.1447], ["O", 0.0645, 0.8775, 0.6088], ["O", 0.6469, 0.5195, 0.9779], ["O", 0.3927, 0.2652, 0.2825], ["O", 0.742, 0.4307, 0.7444], ["O", 0.5413, 0.4859, 0.2799], ["O", 0.3019, 0.8456, 0.7874], ["Y", 0.9142, 0.2451, 0.4793], ["Hf", 0.3174, 0.0027, 0.8887], ["O", 0.4044, 0.3301, 0.0114], ["Hf", 0.6253, 0.3492, 0.6386], ["Y", 0.1574, 0.6433, 0.1736], ["Y", 0.9442, 0.9803, 0.2758], ["Y", 0.3137, 0.4039, 0.1526], ["O", 0.0316, 0.5686, 0.3013], ["Y", 0.0005, 0.3918, 0.2307], ["O", 0.074, 0.3527, 0.4129], ["O", 0.7465, 0.2435, 0.5703], ["Y", 0.1462, 0.5347, 0.4502], ["Y", 0.0001, 0.0091, 0.7462], ["Y", 0.5896, 0.6178, 0.1446], ["Y", 0.3307, 0.7113, 0.942], ["O", 0.6044, 0.0551, 0.4292], ["O", 0.9239, 0.8106, 0.0992], ["O", 0.963, 0.396, 0.87], ["O", 0.2882, 0.4329, 0.5494], ["O", 0.4145, 0.0557, 0.7464], ["O", 0.7907, 0.6265, 0.4232], ["O", 0.0272, 0.0307, 0.0972], ["O", 0.2739, 0.5554, 0.0452], ["O", 0.1519, 0.7653, 0.0227], ["O", 0.1253, 0.0305, 0.3163], ["O", 0.2176, 0.3232, 0.7779], ["O", 0.1604, 0.0635, 0.8424], ["O", 0.7733, 0.5257, 0.1887], ["Y", 0.6556, 0.6865, 0.5545], ["Y", 0.9184, 0.7657, 0.5236], ["O", 0.6977, 0.7702, 0.1942], ["Y", 0.7586, 0.2096, 0.1818], ["O", 0.2917, 0.6843, 0.555], ["O", 0.2821, 0.5904, 0.7993], ["Y", 0.428, 0.112, 0.4087], ["Y", 0.6197, 0.041, 0.8114], ["O", 0.2121, 0.7954, 0.2652], ["O", 0.2876, 0.5413, 0.311], ["O", 0.3417, 0.9414, 0.4743], ["O", 0.1426, 0.3471, 0.0979], ["O", 0.0626, 0.6222, 0.8245], ["O", 0.8414, 0.6331, 0.9031], ["O", 0.9576, 0.813, 0.3503], ["O", 0.9234, 0.1252, 0.8921], ["O", 0.8981, 0.2976, 0.0958], ["O", 0.7831, 0.0266, 0.1699], ["Y", 0.1387, 0.3024, 0.606], ["Y", 0.8703, 0.6872, 0.2374], ["O", 0.4902, 0.0155, 0.2259], ["O", 0.2662, 0.1006, 0.0448], ["O", 0.4948, 0.2635, 0.5349], ["O", 0.6394, 0.23, 0.7876], ["Y", 0.4468, 0.1623, 0.1059], ["O", 0.5845, 0.4899, 0.5278], ["Y", 0.3758, 0.2334, 0.6922], ["Y", 0.7146, 0.4695, 0.3606], ["Y", 0.6706, 0.702, 0.8547], ["Hf", 0.7317, 0.0252, 0.5428], ["O", 0.0402, 0.1379, 0.5989], ["O", 0.7971, 0.6927, 0.6759], ["O", 0.7496, 0.862, 0.483], ["O", 0.2747, 0.17, 0.5413], ["Y", 0.6119, 0.8818, 0.3284], ["O", 0.6857, 0.8929, 0.9249], ["O", 0.4905, 0.0467, 0.9589], ["Y", 0.4252, 0.4065, 0.4121], ["Y", 0.1614, 0.0155, 0.4956], ["O", 0.4805, 0.3934, 0.7424]]}, "structure_after_r2scan": {"lattice_angstrom": [[11.607, -0.062, 0.098], [-0.062, 11.388, -0.153], [0.098, -0.153, 11.424]], "sites_fractional": [["Y", 0.1509, 0.4643, 0.8991], ["O", 0.5311, 0.692, 0.7111], ["Y", 0.8378, 0.4737, 0.0075], ["O", 0.83, 0.324, 0.329], ["Y", 0.5338, 0.8907, 0.0688], ["O", 0.4792, 0.7679, 0.226], ["O", 0.9563, 0.3588, 0.6327], ["O", 0.3474, 0.8873, 0.0232], ["O", 0.5195, 0.7144, 0.9844], ["Y", 0.911, 0.5396, 0.7252], ["Hf", 0.9894, 0.7261, 0.9611], ["Y", 0.1633, 0.7275, 0.6976], ["O", 0.9906, 0.5781, 0.0792], ["O", 0.6075, 0.938, 0.6559], ["Y", 0.8485, 0.2573, 0.7647], ["O", 0.8583, 0.0669, 0.4209], ["O", 0.8116, 0.0547, 0.7022], ["Y", 0.3568, 0.7462, 0.3711], ["Y", 0.862, 0.9704, 0.9967], ["O", 0.5199, 0.7776, 0.4678], ["O", 0.9671, 0.8659, 0.8625], ["O", 0.6207, 0.248, 0.0661], ["Y", 0.4346, 0.8698, 0.6304], ["Y", 0.3998, 0.553, 0.6675], ["Y", 0.5638, 0.3618, 0.9233], ["O", 0.0375, 0.62, 0.5855], ["Y", 0.0881, 0.1775, 0.989], ["Y", 0.1939, 0.9439, 0.1432], ["O", 0.0692, 0.8741, 0.6071], ["O", 0.649, 0.5206, 0.9772], ["O", 0.3903, 0.2658, 0.2819], ["O", 0.7427, 0.4338, 0.7376], ["O", 0.5413, 0.49, 0.2828], ["O", 0.306, 0.8438, 0.7891], ["Y", 0.9125, 0.2421, 0.4768], ["Hf", 0.3204, 0.0023, 0.8875], ["O", 0.4045, 0.3317, 0.0153], ["Hf", 0.6247, 0.3471, 0.6392], ["Y", 0.1544, 0.6474, 0.1772], ["Y", 0.9411, 0.9764, 0.2683], ["Y", 0.3048, 0.4039, 0.1536], ["O", 0.0332, 0.5674, 0.3054], ["Y", 0.9953, 0.392, 0.2305], ["O", 0.0733, 0.3499, 0.4095], ["O", 0.7438, 0.2363, 0.5702], ["Y", 0.1467, 0.5313, 0.4508], ["Y", 0.0036, 0.0101, 0.7419], ["Y", 0.5909, 0.6187, 0.1469], ["Y", 0.3322, 0.7103, 0.9454], ["O", 0.5987, 0.0487, 0.4399], ["O", 0.9212, 0.819, 0.1024], ["O", 0.9586, 0.4009, 0.8686], ["O", 0.2873, 0.4304, 0.5491], ["O", 0.4175, 0.0576, 0.7447], ["O", 0.794, 0.6254, 0.4254], ["O", 0.0291, 0.0339, 0.0925], ["O", 0.269, 0.5562, 0.0475], ["O", 0.1511, 0.7683, 0.0257], ["O", 0.1201, 0.0308, 0.3121], ["O", 0.2106, 0.321, 0.7767], ["O", 0.1666, 0.0621, 0.8364], ["O", 0.771, 0.5235, 0.1903], ["Y", 0.6576, 0.692, 0.5584], ["Y", 0.9206, 0.7622, 0.5232], ["O", 0.7022, 0.7669, 0.2007], ["Y", 0.755, 0.2133, 0.1809], ["O", 0.2955, 0.6851, 0.5592], ["O", 0.2797, 0.589, 0.8005], ["Y", 0.4284, 0.1104, 0.4087], ["Y", 0.6214, 0.04, 0.8127], ["O", 0.2182, 0.8, 0.2658], ["O", 0.2863, 0.544, 0.3111], ["O", 0.3435, 0.9373, 0.4706], ["O", 0.1367, 0.3505, 0.0924], ["O", 0.0626, 0.6225, 0.8272], ["O", 0.842, 0.6377, 0.9054], ["O", 0.963, 0.8123, 0.35], ["O", 0.9291, 0.1282, 0.8882], ["O", 0.8921, 0.3013, 0.0941], ["O", 0.7845, 0.0317, 0.1648], ["Y", 0.1376, 0.2977, 0.6003], ["Y", 0.8712, 0.686, 0.2372], ["O", 0.4952, 0.0212, 0.227], ["O", 0.2674, 0.1033, 0.0435], ["O", 0.4921, 0.2633, 0.5329], ["O", 0.6439, 0.2311, 0.7906], ["Y", 0.4473, 0.1656, 0.1076], ["O", 0.586, 0.488, 0.5301], ["Y", 0.3698, 0.2329, 0.6919], ["Y", 0.7122, 0.4707, 0.3625], ["Y", 0.6717, 0.7011, 0.856], ["Hf", 0.7318, 0.025, 0.5441], ["O", 0.0397, 0.1317, 0.5896], ["O", 0.7992, 0.6947, 0.6776], ["O", 0.7517, 0.8592, 0.4815], ["O", 0.2732, 0.1641, 0.5403], ["Y", 0.6114, 0.8797, 0.331], ["O", 0.6873, 0.8951, 0.9271], ["O", 0.4907, 0.0464, 0.9575], ["Y", 0.4268, 0.4065, 0.412], ["Y", 0.1617, 0.0067, 0.488], ["O", 0.4801, 0.3909, 0.7447]]}, "run_times": ["r²SCAN and HSE06 on the channel's crystal in our DFT code (4 atoms): 11 s on 16 vCPUs (Intel Xeon).", "melt, quench and vibrations of the glass with PET-MAD, 6 runs (102 atoms): 1,525 to 1,653 s each on 4 vCPUs (AMD EPYC).", "r²SCAN relaxation of the glass in our DFT code, 6 runs (102 atoms): 103 to 610 s each on 16 vCPUs (AMD EPYC, Intel Xeon).", "levels of the glass in our DFT code, once with HSE06 and twice with dielectric-dependent PBE0, 6 runs (102 atoms): 237 to 523 s each on 16 vCPUs (AMD EPYC).", "melt and quench of the insulator on the channel with PET-MAD, 10 runs (279 atoms): 675 to 1,800 s each on 16 vCPUs (AMD EPYC, Intel Xeon).", "r²SCAN relaxation of the stack in our DFT code, 10 runs (369 atoms): 361 to 795 s each on 16 vCPUs (AMD EPYC, Intel Xeon)."]}